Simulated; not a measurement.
{"formula": "LaAl3O6", "space_group": "C2/c", "property": "surface energy and band edges", "of": {"face": "(1 0 -1)", "termination": "Al, with 2 O at 0.29 Å beneath it as cut"}, "method": {"name": "r²SCAN on a slab, with HSE06 for the band edges that are marked so", "program": "dft", "known_error": "In our tests on ten faces, ionisation energies were on average 0.4 eV off in HSE06 and 0.8 in r²SCAN, and up to 1.1 and 1.7 too low (MgO), and seven faces' affinities 0.3 and 0.4 eV off on average, and up to 0.9 and 1.2; the surface energy is untested."}, "notes": ["The band edges are the crystal's own, and leave out the face's states in the gap.", "The cut breaks 9.5 La–O (2.36 to 2.53 Å) and 4.7 Al–O (1.81 Å) bonds per nm², for the two new faces together.", "The slab is bare and stoichiometric. A learned potential (PET-OMat) chose its cut and starting positions, from which r²SCAN relaxed it, with its middle held. A reconstruction may have been missed.", "The remaining notes are on the crystal's structure and ground state.", "The gap in r²SCAN is typically 20 to 30% too narrow, by our tests."], "values": {"surface_energy_J_per_m2": 0.9, "ionisation_energy_eV": 7.02, "electron_affinity_eV": 2.35, "ionisation_energy_hse06_eV": 7.77, "electron_affinity_hse06_eV": 2.06, "gap_at_face_eV": 4.44, "filled_surface_states_above_valence_top_eV": 0.23, "tensile_surface_stress_averaged_over_directions_N_per_m": 1.7, "outer_atoms_move_out_from_slab_middle_A": {"Al": -0.85}}, "structure": {"cell": {"a": 10.785, "b": 8.888, "c": 6.23, "beta": 119.04}, "sites": [["La", "4e", 0, 0.1851, 0.25], ["Al", "4e", 0, 0.8084, 0.25], ["Al", "8f", 0.2042, 0.4411, 0.1754], ["O", "8f", 0.103, 0.2841, 0.0214], ["O", "8f", 0.1097, 0.0804, 0.6807], ["O", "8f", 0.1725, 0.4291, 0.4356]], "relaxed_in": "r²SCAN", "starting_structure": "a calculated one from the Alexandria database", "slab": {"atoms": 120, "thickness_A": 18.6, "surface_cell": {"a": 8.89, "b": 9.48, "gamma": 90.0}}}, "ground_state": {"method": "r²SCAN", "program": "dft", "energy_above_hull_meV_per_atom": 103, "magnetic_order": "none"}, "run_times": {"this_property": ["The learned potential PET-OMat, first guess at the structure, which DFT may not use (20 atoms): 7 s on 4 vCPUs (AMD EPYC).", "The learned potential PET-OMat, screening and relaxations of candidate slabs, 3 runs (at most 128 atoms): from 3.1 min (1 face) to 19 min (14 faces) on 16 vCPUs, summing to 25 min.", "r²SCAN relaxation in a fixed cell (80 atoms, 4 k-points, cell with vacuum, 7 steps): 37 s on 16 vCPUs (Intel Xeon).", "r²SCAN single point (80 atoms, 9 k-points, cell with vacuum): 19 s on 16 vCPUs (AMD EPYC).", "r²SCAN single point (20 atoms, 72 k-points): 25 s on 4 vCPUs (Intel Xeon Platinum 8488C).", "r²SCAN relaxation in a fixed cell, 6 runs (cell with vacuum): from 16 s (40 atoms, 9 k-points, 6 steps) to 47 s (120 atoms, 4 k-points, 7 steps) on 16 vCPUs (AMD EPYC), summing to 2.8 min.", "r²SCAN single point, 7 runs (cell with vacuum): from 12 s (40 atoms, 12 k-points) to 38 s (120 atoms, 9 k-points) on 16 vCPUs (AMD EPYC), summing to 2.2 min.", "r²SCAN single point, 4 runs: from 14 s (20 atoms, 48 k-points) to 23 s (40 atoms, 4 k-points, cell with vacuum) on 4 vCPUs (AMD EPYC), summing to 73 s.", "r²SCAN single point with band energies, 3 runs (cell with vacuum): from 33 s (60 atoms, 12 k-points, bands at 20 k-points) to 70 s (120 atoms, 9 k-points, bands at 14 k-points) on 16 vCPUs (AMD EPYC), summing to 2.5 min.", "r²SCAN single point with band energies, 2 runs (20 atoms, bands at 1 k-point): 10 s (3×3×3 k-mesh) and 11 s (32 k-points) on 4 vCPUs (AMD EPYC).", "HSE06 single point with band energies (20 atoms, 3×3×3 k-mesh, bands at 1 k-point): 13 s on 16 vCPUs (AMD EPYC).", "HSE06 single point, 3 runs (4 k-points, cell with vacuum): from 21 s (40 atoms) to 88 s (80 atoms) on 16 vCPUs (AMD EPYC), summing to 2.3 min.", "Together these used 9.8 vCPU-hours.", "These runs were for 4 cuts of its faces together."]}}